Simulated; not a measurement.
{"formula": "InSiP3", "space_group": "Pnma", "property": "band gap under pressure", "method": {"name": "r²SCAN, from cells of slightly less and more volume with the shape and atoms relaxed, at 0 K", "program": "dft", "known_error": "In our tests of r²SCAN on nine mostly stiff crystals without moments, the gap's dE/d ln V was on average 1.0 eV from the measured one and its dE/dP 7 meV per GPa, though a soft crystal's error per GPa can be many times that."}, "caution": "The crystal's structure or ground state is in some doubt; see the notes after the results.", "values": {"gap_slope_with_pressure_meV_per_GPa": -19.6, "gap_slope_with_log_volume_eV": 1.44, "least_direct_gap_slope_with_log_volume_eV": -1.53, "hydrostatic_bulk_modulus_GPa": 73.4}, "structure": {"cell": {"a": 6.124, "b": 10.182, "c": 6.58}, "sites": [["In", "4a", 0, 0, 0], ["Si", "4c", 0.0005, 0.25, 0.4199], ["P", "4c", 0.1296, 0.25, 0.1011], ["P", "8d", 0.0968, 0.0665, 0.5927]], "relaxed_in": "r²SCAN", "starting_structure": "a calculated one from the Alexandria database"}, "ground_state": {"method": "r²SCAN", "program": "dft", "energy_above_hull_meV_per_atom": 19, "band_gap_eV": 0.17, "magnetic_order": "none"}, "notes_on_the_results": {"notes": ["With 1% less and more volume (steps of 0.01 in ln V), and the shape and atoms relaxed, the pressure changes by +0.76 and −0.71 GPa, which is a bulk modulus of 73.4 GPa. Each 1% of volume changes a by 0.22%, b by 0.24% and c by 0.54%.", "The r²SCAN gap changes by −14 meV when squeezed and by +14 meV when stretched, so dE/d ln V is 1.44 eV and dE/dP is −19.6 meV per GPa.", "The least direct gap changes by +16 meV when squeezed and by −15 meV when stretched, so its dE/d ln V is −1.53 eV and its dE/dP is 20.9 meV per GPa.", "The remaining notes are on the crystal's structure and ground state.", "In r²SCAN, a gap as narrow as this crystal's is often half the real one, or less."]}, "run_times": {"this_property": ["r²SCAN relaxation in a fixed cell, 6 runs (20 atoms, 90 k-points): from 8 s (1 step) to 22 s (5 steps) on 16 vCPUs (AMD EPYC), summing to 88 s.", "r²SCAN single point with band energies, 3 runs (20 atoms, 75 k-points, bands at 89 k-points): 14 to 21 s each on 16 vCPUs (AMD EPYC), summing to 50 s.", "Together these used 37 vCPU-minutes."]}}